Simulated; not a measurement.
{"formula": "NaLiCuF4", "space_group": "Imma", "property": "magnetic ground state among collinear orders", "method": {"name": "r²SCAN+U (U = 3 eV on Cu)", "program": "dft", "known_error": "It can choose the wrong order, or give one to a crystal that really has none, and on three antiferromagnets of divalent Cu in our tests, r²SCAN with a U made the strongest coupling 1.3 to 1.9 times the measured one. Its competing phases and elements may have used any of our builds. Put on one zero, their energies agreed within 0.13 meV per atom in nine of ten, but about one magnetic run in fifty ended in another state."}, "notes": ["The moments are spins alone, and a site's is that within a sphere whose radius is about 0.4 of its atom's shortest bond.", "A label such as F1 counts that element's sites, in the structure's order.", "In our tests on five chlorides and bromides, the gap in r²SCAN with a U was up to 1.5 eV too narrow. We have tested no fluoride, whose gap may be several eV too narrow."], "caution": "Some of these results are doubtful; see the notes after them.", "values": {"magnetic_order": "antiferromagnetic", "kind_of_order_is_decided_in_this_method": false, "net_moment_μB_per_formula_unit": 0.0, "site_moments_μB": {"Cu": [0.8, -0.8], "F1": [0.05, -0.05]}, "list_of_orders": [{"order": "the ground state's order (spins opposed in all of the Cu–Cu pairs at 3.32 Å, none at 4.86 Å and none at 6.76 Å)", "energy_meV_per_magnetic_atom": -0.5}, {"order": "spins opposed in all of the Cu–Cu pairs at 3.32 Å, half at 4.86 Å and all at 6.76 Å", "energy_meV_per_magnetic_atom": -0.4}, {"order": "spins opposed in none of the Cu–Cu pairs at 3.32 Å, all at 4.86 Å and none at 6.76 Å", "energy_meV_per_magnetic_atom": -0.3}, {"order": "spins opposed in half of the Cu–Cu pairs at 3.32 Å, half at 4.86 Å and none at 6.76 Å", "energy_meV_per_magnetic_atom": -0.3}, {"order": "parallel spins", "energy_meV_per_magnetic_atom": 0}]}, "structure": {"cell": {"a": 6.756, "b": 6.642, "c": 6.978}, "sites": [["Na", "4e", 0, 0.25, 0.6063], ["Li", "4c", 0.25, 0.25, 0.25], ["Cu", "4a", 0, 0, 0], ["F", "8h", 0, 0.052, 0.2654], ["F", "8i", 0.1927, 0.25, 0.9804]], "relaxed_in": "r²SCAN+U (U = 3 eV on Cu)", "starting_structure": "a calculated one from the Alexandria database"}, "ground_state": {"method": "r²SCAN+U", "program": "dft", "energy_above_hull_meV_per_atom": 43}, "notes_on_the_results": {"notes": ["By their coarse meshes of k-points, the list's energies can be several meV off.", "The lowest orders that were compared lie within 1 meV per magnetic atom of each other, so in this method the crystal would order only below about 10 K, if at all, unless other pairs of spins couple more strongly.", "The magnetic order is undecided, since the lowest states are too close to rank with confidence. One of them has a net moment of 1.0 μB per formula unit, and the values are for another. Spins are opposed in all of the Cu–Cu pairs at 3.32 Å. The spins form alternating (010) layers, 3.3 Å apart.", "This is the lowest state found from 14 collinear starts. The list's distances and energies, per Cu, are from rougher runs with fewer k-points, on the structure relaxed from parallel spins. With the full k-points, and relaxed only where that promised a gain, this state lies 0.5 meV per Cu below parallel spins. Relaxing this order promised next to no gain, so its structure is the one to which the parallel start relaxed. The gap depends on the order: in r²SCAN+U and on the same k-points, another state, with a net moment of 1.0 μB per formula unit, has a gap that is 0.42 eV narrower. The list leaves out further states, from −0.3 up.", "The electrons with a U may settle in several states, and this is the lowest that a search found in this cell."]}}